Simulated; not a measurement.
{"formula": "Mg5HfPd4", "space_group": "P4/mmm", "property": "magnetic ground state among collinear orders", "method": {"name": "r²SCAN", "program": "dft", "known_error": "On metals with no moment on V to Ni or in an f shell in our tests, it told rightly whether a magnet has a net moment or is an antiferromagnet in 4 of 7, gave moments to 7 of 18 that have no magnetic order, and made weak magnets' moments several times too large. Its competing phases and elements may have used any of our builds. Put on one zero, their energies agreed within 0.13 meV per atom in nine of ten, but about one magnetic run in fifty ended in another state."}, "notes": ["The moments are spins alone, and a site's is that within a sphere whose radius is about 0.4 of its atom's shortest bond.", "The values with spin–orbit coupling rest on a further run, with no atom moved and the spins started along c. All the others leave it out."], "caution": "Some of these results are doubtful; see the notes after them.", "values": {"magnetic_order": "antiferromagnetic", "kind_of_order_is_decided_in_this_method": true, "net_moment_μB_per_formula_unit": 0.0, "site_moments_μB": {"Hf": [0.38, -0.38]}, "with_spin_orbit": {"sizes_of_spin_moments_μB": {"Hf": 0.39}}, "without_it_on_the_same_k_points": {"sizes_of_spin_moments_μB": {"Hf": 0.39}}, "list_of_orders": [{"order": "spins opposed in none of the Hf–Hf pairs at 3.11 Å and all at 17.46 Å", "energy_meV_per_magnetic_atom": -0.5}, {"order": "spins opposed in none of the Hf–Hf pairs at 3.11 Å and half at 17.46 Å", "energy_meV_per_magnetic_atom": -0.3}, {"order": "parallel spins", "energy_meV_per_magnetic_atom": 0}, {"order": "the ground state's order (spins opposed in 1/4 of the Hf–Hf pairs at 3.11 Å and none at 17.46 Å)", "energy_meV_per_magnetic_atom": 1.3}]}, "structure": {"cell": {"a": 3.094, "c": 17.669}, "sites": [["Mg", "1a", 0, 0, 0], ["Mg", "2g", 0, 0, 0.1859], ["Mg", "2g", 0, 0, 0.37], ["Hf", "1d", 0.5, 0.5, 0.5], ["Pd", "2h", 0.5, 0.5, 0.0931], ["Pd", "2h", 0.5, 0.5, 0.2778]], "relaxed_in": "r²SCAN", "starting_structure": "a calculated one from the Alexandria database"}, "ground_state": {"method": "r²SCAN", "program": "dft", "energy_above_hull_meV_per_atom": 75}, "notes_on_the_results": {"notes": ["By their coarse meshes of k-points, the list's energies can be several meV off.", "Spins are opposed in 1/4 of the Hf–Hf pairs at 3.09 Å and in half at 4.38 Å. The spins form (100) layers 3.1 Å apart, two up and two down. DFT often gives a metal weak moments that the real one lacks, so this one's may not be real.", "This is the lowest state found from ten collinear starts. The list's distances and energies, per Hf, are from rougher runs with fewer k-points, on the structure relaxed from parallel spins. With the two compared states relaxed and with the full k-points, this state lies 4.5 meV per Hf below parallel spins. The order that is lowest in the list ends 3.6 meV per Hf above this one. The list leaves out further states, from +13.3 up.", "In its magnetic order, a distortion strains the crystal by up to 0.4% and shifts atoms by up to 0.02 Å, which is averaged out in the structure that is given."]}}